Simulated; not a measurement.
{"formula": "Ta2Cr3Ge", "space_group": "R-3m", "property": "orbital make-up of the electronic states", "method": {"name": "r²SCAN, with Löwdin's projections of the states", "program": "our DFT code", "known_error": "In our tests on 61 crystals, our DFT code and VASP agreed within 0.05 eV on a centre and 1 point on a share nine times in ten, but another choice of orbitals often changes a share by 10 to 60% of itself, and typically moves a centre by 0.1 eV, or by 0.3 for an early metal's d and 0.7 for a metal's p."}, "notes": ["Our DFT code projects the states on free atoms' orbitals, made orthogonal by Löwdin's method, and our own script averages over energy, so counts and shares are approximate.", "A shell's centre is the mean energy of the middle 80% of its filled states, over all its element's atoms, and its marks are the means around their 10% and 90% points. Its count includes its share of the bonds, so a formally empty shell has one too.", "Energies are from the Fermi level, and states are counted down to −17 eV. A shell may have gaps between its marks, so its centre is a mean and needn't be a level. Weight in a distant band can pull a mark far out, and the centre too.", "Densities of states are of both spins, and are converged to about 5%, except beside narrow peaks and in dips. Those at the Fermi level are averaged over about 0.1 eV, so beside a steep edge they take in its tail.", "The rest of the states lies in shells that aren't named, such as most elements' outer s, or in no orbital, as between the atoms. Most metals' empty p shells aren't projected on, so their neighbours' counts and shares take in part of that weight.", "These states are calculated without spin–orbit coupling, which would split Ta 5d.", "The remaining notes are on the crystal's structure and ground state.", "r²SCAN puts the magnetic metals Cr, Fe and Co too low in energy beside many of their compounds, so one that has been made can seem unstable, most of all where that element is among its competing phases."], "caution": "The crystal's structure or ground state is in some doubt; see the notes after the results.", "values": {"filled_shells": {"Ta 5d": {"electrons_per_atom": 4.0, "centre_eV": -2.31, "lower_mark_eV": -5.0, "upper_mark_eV": -0.7}, "Cr 3d": {"electrons_per_atom": 5.2, "centre_eV": -2.1, "lower_mark_eV": -4.2, "upper_mark_eV": -0.8}, "Ge 4s": {"electrons_per_atom": 1.2, "centre_eV": -10.24, "lower_mark_eV": -11.1, "upper_mark_eV": -5.5}, "Ge 4p": {"electrons_per_atom": 3.0, "centre_eV": -4.46, "lower_mark_eV": -6.3, "upper_mark_eV": -2.0}}, "states_at_the_fermi_level_per_eV_per_atom": 0.3, "mean_states_per_eV_per_atom_in_ranges_from_the_fermi_level": {"−1.5 to 0 eV": 0.99, "−0.3 to 0 eV": 0.31, "0 to 0.3 eV": 0.52, "0 to 1.5 eV": 1.12}, "shares_at_the_fermi_level_percent": {"Cr 3d": 55, "Ta 5d": 30, "Ge 4p": 4, "Ge 4s": 1, "the rest": 10}, "states_at_the_fermi_level_per_eV_per_atom_of_its_element": {"Ta 5d": 0.26, "Cr 3d": 0.33, "Ge 4s": 0.013, "Ge 4p": 0.07}}, "structure": {"cell": {"a": 4.844, "c": 12.321}, "sites": [["Ta", "6c", 0, 0, 0.378], ["Cr", "9d", 0.5, 0, 0.5], ["Ge", "3a", 0, 0, 0]], "relaxed_in": "r²SCAN", "starting_structure": "a calculated one from the Alexandria database"}, "ground_state": {"method": "r²SCAN", "program": "our DFT code", "energy_above_hull_meV_per_atom": 64, "magnetic_order": "none"}, "notes_on_the_results": {"notes": ["Within 1.5 eV of the Fermi level the density of states, per eV and atom and averaged over about 0.1 eV, is highest (1.77) at +1.05 eV. Within 1.5 eV of the Fermi level it is lowest (0.24) at −0.05 eV.", "The remaining notes are on the crystal's structure and ground state.", "Another structure of this formula, one built by analogy with a form of Ta₂V₃Ge, in space group P6_3/mmc, lies 31 meV per atom below the crystal."]}, "run_times": {"this_property": ["Our DFT code, r²SCAN single point with density of states (6 atoms, 9×9×9 k-mesh, 17×17×17 k-mesh for the density of states): 12 s on 16 vCPUs (AMD EPYC)."]}}